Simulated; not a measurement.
{"formula": "YMg8Cu4", "space_group": "I4/mmm", "property": "optical response and colour of a metal", "method": {"name": "r²SCAN", "program": "dft", "known_error": "In our tests on 21 metals, its reflectance near 633 nm missed the measured one by 4 percentage points in the median, but by 19 to 28 in copper, TiN and AuAl₂, and in an earlier test by 38 in VN."}, "notes": ["The spectrum is that of independent particles, without local fields or spin–orbit coupling. The free electrons' damping isn't calculated, but taken as 0.1 eV. The transitions between bands are smeared by 0.1 eV, and their lifetimes, which would smooth peaks and dips, are left out.", "A reflectance is a flat surface's at normal incidence, and the colour is that of its mirror reflection in daylight. They and ε are means over polarisations. The film is free-standing and has that mean ε, and the sunlight is AM1.5G. The sphere is far smaller than the wavelength, and a value for a range is a mean over photon energy.", "r²SCAN puts the filled d bands of Cu too high, so any transitions from them begin too low, in a true metal by some tenths of an eV.", "The lowest plasmon is taken as the first energy at which ε₁ rises through zero with an ε₂ under 2, or under 5 if that zero is sharp. The strongest peak of energy loss can lie far higher. Over 8 eV ε₁ often grazes zero, so the plasmon can be many eV wide, and another zero could have counted. Its energy hasn't been tested against measurement."], "structure": {"cell": {"a": 9.46, "c": 5.352}, "sites": [["Y", "2a", 0, 0, 0], ["Mg", "8i", 0.3413, 0, 0], ["Mg", "8j", 0.2841, 0.5, 0], ["Cu", "8f", 0.25, 0.25, 0.25]], "relaxed_in": "r²SCAN", "starting_structure": "a calculated one from the Alexandria database"}, "values": {"unscreened_plasma_energy_of_free_electrons_eV": 4.62, "least_unscreened_plasma_energy_over_polarisations_eV": 4.48, "polarisation_of_plasmon_and_onset": "none, as they are those of the mean ε", "lowest_plasmon_eV": 11.72, "interband_onset_eV": null, "reflectance_percent": {"450 nm": 63, "550 nm": 64, "633 nm": 63, "650 nm": 64}, "permittivity_at_633_nm": {"ε1": -8.8, "ε2": 15}, "interband_ε2": {"0.5 eV": 146, "0.75 eV": 64, "1 eV": 34, "1.25 eV": 20, "1.5 eV": 13, "2 eV": 15, "3 eV": 9.8, "5 eV": 3.1}, "plasmonic_quality_−ε1/ε2_at_633_nm": 0.61, "colour_CIELAB": {"L*": 84, "a*": -1, "b*": 1, "C*": 1}, "sunlight_absorbed_by_an_opaque_piece_percent": 26, "daylight_through_a_10_nm_film_percent": 27, "width_of_hyperbolic_range_eV": 0.0, "absorption_of_a_small_sphere_in_water_um2_per_um3": {"400 to 700 nm": 19, "700 to 1350 nm": 3.5}, "mean_interband_ε2_from_800_to_2500_nm": 46}, "ground_state": {"method": "r²SCAN", "program": "dft", "energy_above_hull_meV_per_atom": 40, "magnetic_order": "none"}, "notes_on_the_results": {"notes": ["The free electrons' plasma energy is 4.62 eV (4.5 across c and 4.9 along c). With the transitions between bands, the lowest plasmon lies at 11.72 eV, where the mean ε₁ rises through zero and ε₂, with the free electrons' part, is 0.44.", "Up to 8 eV, the mean ε₂ of the transitions between bands has a local peak of 15 at 2.1 eV. It is already over 1 at 0.3 eV, the lowest energy that is looked at, so no onset is given. A clear window, in which it stays under 1 just above the plasmon, is looked for only where the plasmon lies under 5 eV.", "At 633 nm, depending on the polarisation, it reflects 62% across c and 65% along c, a contrast of 3 points.", "The absorption of a small sphere of it in water has no strong, clear peak between 0.5 and 5 eV, but rises to 167 μm² per μm³ by 5 eV. The sphere's plasmon needs ε₁ near −3.5 and a small ε₂."]}, "run_times": {"this_property": ["r²SCAN single point with independent-particle optics (13 atoms, 256 k-points, 128-point k-mesh for the optics, 162 bands, k·p interpolation between the k-points): 94 s on 4 vCPUs (AMD EPYC)."]}}